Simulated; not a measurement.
{"formula": "HoMoO4F", "space_group": "P2_1/c", "property": "band gap", "method": {"name": "HSE06, without phonons or spin–orbit coupling", "program": "our DFT code"}, "notes": ["HSE06's band edges were sought on its k-mesh, at points where the ground state's bands lie at or near their edges, and where its own levels pointed to a narrower gap. So a place that symmetry doesn't fix is usually taken from those bands, and is only rough.", "Real 4f levels can lie within the gap, and absorb light below it.", "Coordinates of k are in the reciprocal axes of the conventional cell.", "The remaining notes are on the crystal's structure and ground state.", "Ho is calculated as trivalent, with its 4f electrons held in the core, so their moment and levels are left out. Its PAW file is pslibrary's, regenerated with an added f projector that was set by agreement with VASP."], "structure": {"cell": {"a": 5.178, "b": 12.224, "c": 6.613, "beta": 113.17}, "sites": [["Ho", "4e", 0.1387, 0.0509, 0.3005], ["Mo", "4e", 0.4222, 0.1435, 0.8709], ["O", "4e", 0.1914, 0.0652, 0.9622], ["O", "4e", 0.2613, 0.6536, 0.4051], ["O", "4e", 0.3081, 0.2226, 0.2942], ["O", "4e", 0.4968, 0.0691, 0.6633], ["F", "4e", 0.0436, 0.5985, 0.9623]], "relaxed_in": "r²SCAN", "starting_structure": "a calculated one from the Materials Project"}, "values": {"band_gap_eV": 5.25, "gap_type": "indirect", "valence_top_at": "zone-boundary point k = (0.5, 0, 0)", "conduction_bottom_at": "zone-boundary point k = (0, 0.5, 0.5)", "least_direct_gap_eV": 5.38, "least_direct_gap_at": "near k = (0.1, 0.1, −0.5)"}, "ground_state": {"method": "r²SCAN", "program": "our DFT code", "energy_above_hull_meV_per_atom": 0, "band_gap_eV": 4.16, "magnetic_order_without_4f_moments": "none"}, "notes_on_the_results": {"on_the_method": {"known_error": "In our tests on 35 oxides of early transition metals to which it gave over 4 eV, HSE06's gap was always wider than the measured one, mostly an edge of absorption, by 1.0 eV on average."}}, "run_times": {"this_property": ["Our DFT code, HSE06 single point with band energies (28 atoms, 12 k-points, bands at 7 k-points): 2.9 min on 16 vCPUs (AMD EPYC)."]}}